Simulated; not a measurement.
{"formula": "LiEuF3", "space_group": "Pm-3m", "property": "magnetic ground state among collinear orders", "method": {"name": "r²SCAN", "program": "dft", "known_error": "On compounds whose moments are Eu's in our tests, it told rightly whether a magnet has a net moment or is an antiferromagnet in 40 of 65, gave a net moment to 25 of the 51 antiferromagnets, and gave moments to all 6 that have no magnetic order. Its competing phases and elements may have used any of our builds. Put on one zero, their energies agreed within 0.13 meV per atom in nine of ten, but about one magnetic run in fifty ended in another state."}, "notes": ["The moments are spins alone, and a site's is that within a sphere whose radius is about 0.4 of its atom's shortest bond.", "r²SCAN can make the volume of a compound of divalent Eu 5% too small.", "r²SCAN puts europium's filled 4f states too high, so the real gap may be much wider than r²SCAN's."], "caution": "Some of these results are doubtful; see the notes after them.", "values": {"magnetic_order": "ferromagnetic", "kind_of_order_is_decided_in_this_method": true, "net_moment_μB_per_formula_unit": 7.0, "magnetisation_T": 1.46, "site_moments_μB": {"Eu": 6.86}, "list_of_orders": [{"order": "parallel spins", "energy_meV_per_magnetic_atom": 0}, {"order": "spins opposed in 1/6 of the Eu–Eu pairs at 3.82 Å and 1/3 at 5.40 Å", "energy_meV_per_magnetic_atom": 2.1}, {"order": "spins opposed in 1/3 of the Eu–Eu pairs at 3.82 Å and 2/3 at 5.40 Å", "energy_meV_per_magnetic_atom": 4.1}, {"order": "spins opposed in 2/3 of the Eu–Eu pairs at 3.82 Å and 2/3 at 5.40 Å", "energy_meV_per_magnetic_atom": 6.3}]}, "structure": {"cell": {"a": 3.819}, "sites": [["Li", "1a", 0, 0, 0], ["Eu", "1b", 0.5, 0.5, 0.5], ["F", "3d", 0.5, 0, 0]], "relaxed_in": "r²SCAN", "starting_structure": "a calculated one from the Open Quantum Materials Database"}, "ground_state": {"method": "r²SCAN", "program": "dft", "energy_above_hull_meV_per_atom": 36}, "notes_on_the_results": {"notes": ["By their coarse meshes of k-points, the list's energies can be several meV off.", "The pairs that F bridges at over 140° are Eu–F–Eu at 5.40 Å (180°).", "This is the lowest state found from five collinear starts. The list's distances and energies, per Eu, are from rougher runs with fewer k-points, on the structure relaxed from parallel spins. With the full k-points, and relaxed only where that promised a gain, the best other state of short period (spins opposed in 1/3 of the pairs at 3.82 Å and 2/3 at 5.40 Å) lies 4.1 meV per Eu higher. An order that turns over less often, as with two layers up and two down, or unevenly, as with one spin in four, lies closer to parallel spins, at +2.1 meV per Eu with the full k-points, but isn't counted as the best other state. The gap depends on the magnetic order: on the k-points of the final runs in r²SCAN, an order with opposed spins at +4.1 meV per Eu has a gap about 0.3 eV wider than the given order's. The list leaves out further states, from +6.9 up."]}}